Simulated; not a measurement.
{"formula": "La4NbN5", "space_group": "I4", "property": "electric field gradients and quadrupole couplings", "method": {"name": "r²SCAN", "program": "dft", "known_error": "In our tests on 74 crystals, 83 quadrupole couplings of various elements lay typically 10% from the measured ones, and within 25% four times in five, though small ones can be far off."}, "notes": ["The gradients are for atoms at rest. Vzz is the tensor's principal value of largest size. A coupling is the size of eQVzz/h, for the isotope's tabulated quadrupole moment Q (Stone, IAEA, INDC(NDS)-0833, 2021). A site's number counts its element's sites in the structure's order."], "caution": "Some of these results are doubtful; see the notes after them.", "structure": {"cell": {"a": 7.963, "c": 5.322}, "sites": [["La", "8c", 0.1089, 0.3046, 0], ["Nb", "2a", 0, 0, 0.4411], ["N", "2a", 0, 0, 0.0857], ["N", "8c", 0.0879, 0.258, 0.4948]], "relaxed_in": "r²SCAN", "starting_structure": "a calculated one from the Alexandria database"}, "values": {"sites": {"La": {"Vzz_1e21_V_per_m2": -11.3, "asymmetry": 0.75, "isotope": "139La", "quadrupole_coupling_size_MHz": 56.2, "highest_NQR_line_MHz": 11.3}, "Nb": {"Vzz_1e21_V_per_m2": 14.7, "asymmetry": 0.0, "Vzz_axis": "along c (towards a neighbouring N)", "isotope": "93Nb", "quadrupole_coupling_size_MHz": 114, "highest_NQR_line_MHz": 18.9}, "N1": {"Vzz_1e21_V_per_m2": -0.35, "asymmetry": 0.0, "isotope": "14N", "quadrupole_coupling_size_MHz": 0.173, "highest_NQR_line_MHz": 0.129}, "N2": {"Vzz_1e21_V_per_m2": -2.01, "asymmetry": 0.6, "isotope": "14N", "quadrupole_coupling_size_MHz": 0.991, "highest_NQR_line_MHz": 0.891}}}, "ground_state": {"method": "r²SCAN", "program": "dft", "energy_above_hull_meV_per_atom": 38, "magnetic_order": "none"}, "notes_on_the_results": {"notes": ["By Löwdin's projections, Nb's d orbitals hold 3.52 electrons, and dxy + dx²−y² − (dxz + dyz)/2 − dz² is 0.00, with z along the axis of Vzz. These counts move charge from anions to cations, so they compare only between sites with like neighbours, and to about 0.03 electron. A positive imbalance makes Vzz more positive, but uneven p orbitals, which aren't counted, often outweigh it.", "At La, N1 and N2, a coarser mesh of k-points may change the gradient by up to a quarter, or by 0.04 × 10²¹ V/m² where it is small."]}, "run_times": {"this_property": ["r²SCAN single point with electric field gradients, 2 runs (10 atoms): 15 s (1,215 k-points) and 26 s (2,592 k-points) on 16 vCPUs (AMD EPYC).", "r²SCAN single point (10 atoms, 640 k-points): 44 s on 4 vCPUs (AMD EPYC).", "Together these used 14 vCPU-minutes."]}}